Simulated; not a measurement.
{"formula": "BaSr3Mg2", "space_group": "P4mm", "property": "orbital make-up of the electronic states", "method": {"name": "r²SCAN, with Löwdin's projections of the states", "program": "our DFT code", "known_error": "In our tests on 61 crystals, our DFT code and VASP agreed within 0.05 eV on a centre and 1 point on a share nine times in ten, but another choice of orbitals often changes a share by 10 to 60% of itself, and typically moves a centre by 0.1 eV, or by 0.3 for an early metal's d and 0.7 for a metal's p."}, "notes": ["Our DFT code projects the states on free atoms' orbitals, made orthogonal by Löwdin's method, and our own script averages over energy, so counts and shares are approximate.", "A shell's centre is the mean energy of the middle 80% of its filled states, over all its element's atoms, and its marks are the means around their 10% and 90% points. Its count includes its share of the bonds, so a formally empty shell has one too.", "Energies are from the Fermi level, and states are counted down to −17 eV. A shell may have gaps between its marks, so its centre is a mean and needn't be a level. Weight in a distant band can pull a mark far out, and the centre too.", "Densities of states are of both spins, and are converged to about 5%, except beside narrow peaks and in dips. Those at the Fermi level are averaged over about 0.1 eV, so beside a steep edge they take in its tail.", "The rest of the states lies in shells that aren't named, such as most elements' outer s, or in no orbital, as between the atoms. Most metals' empty p shells aren't projected on, so their neighbours' counts and shares take in part of that weight.", "The empty d shells of Ba and Sr are projected on for the shares, and not for the counts.", "The d shells of Ba and Sr are wide enough to take in part of the neighbours' states, so their weight at the Fermi level can be too high.", "These states are calculated without spin–orbit coupling, which would split Ba 5p."], "structure": {"cell": {"a": 4.269, "c": 14.86}, "sites": [["Ba", "1a", 0, 0, 0], ["Sr", "1a", 0, 0, 0.2844], ["Sr", "1b", 0.5, 0.5, 0.4949], ["Sr", "1b", 0.5, 0.5, 0.771], ["Mg", "1a", 0, 0, 0.6333], ["Mg", "1b", 0.5, 0.5, 0.1507]], "relaxed_in": "r²SCAN", "starting_structure": "a calculated one from the Open Quantum Materials Database"}, "values": {"filled_shells": {"Ba 5p": {"electrons_per_atom": 6.0, "centre_eV": -14.43, "lower_mark_eV": -14.6, "upper_mark_eV": -14.3}}, "states_at_the_fermi_level_per_eV_per_atom": 0.94, "mean_states_per_eV_per_atom_in_ranges_from_the_fermi_level": {"−1.5 to 0 eV": 0.76, "−0.3 to 0 eV": 1.19, "0 to 0.3 eV": 0.94, "0 to 1.5 eV": 1.09}, "shares_at_the_fermi_level_percent": {"Sr 4d": 54, "Ba 5d": 20, "the rest": 26}, "states_at_the_fermi_level_per_eV_per_atom_of_its_element": {"Ba 5d": 1.13, "Sr 4d": 1.01}}, "ground_state": {"method": "r²SCAN", "program": "our DFT code", "energy_above_hull_meV_per_atom": 31, "magnetic_order": "none"}, "notes_on_the_results": {"notes": ["Within 1.5 eV of the Fermi level the density of states, per eV and atom and averaged over about 0.1 eV, is highest (1.57) at +1.20 eV. Within 1.5 eV of the Fermi level it is lowest (0.51) at −0.95 eV."]}, "run_times": {"this_property": ["Our DFT code, r²SCAN single point with density of states, 2 runs (6 atoms, 192 k-points, 1,125-point k-mesh for the density of states): 60 s each on 4 vCPUs (AMD EPYC).", "Of these, the runs added for the analysis of the shells (methods run: r²SCAN) used 4.0 vCPU-minutes.", "Of these, the runs added for the analysis of the Fermi level (methods run: r²SCAN) used 4.0 vCPU-minutes.", "A calculation may also rest on runs that weren't added for it."]}}